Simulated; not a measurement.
{"formula": "Li3Ho3ZrS8", "space_group": "R-3m", "property": "relaxed structure and formation energy", "method": {"name": "r²SCAN", "program": "our DFT code", "known_error": "On compounds of trivalent lanthanides with 4f in the core in our tests, it missed measured volumes by 1.5% and five formation enthalpies by 0.1 eV per atom on average. Its competing phases and elements may have used any of our builds. Put on one zero, their energies agreed within 0.13 meV per atom in nine of ten, but about one magnetic run in fifty ended in another state."}, "notes": ["A learned potential took the relaxation's first steps, and DFT finished it. No distortion of lower symmetry was looked for, except any that an order of spins or orbitals brings, so the crystal may be unstable against one.", "The hull is built from a list of measured and predicted phases of these elements, in the same method. Most of those were relaxed by a learned potential and then loosely by DFT, which in a few left the potential's cell as it was.", "A label such as S1 counts that element's sites, in the structure's order.", "Our list of phases has no other structure of this formula, so none was compared.", "Ho is calculated as trivalent, with its 4f electrons held in the core, so their moment and levels are left out. Its PAW file is pslibrary's, regenerated with an added f projector that was set by agreement with VASP.", "Holding 4f in the core leaves false steps in formation energy from one lanthanide to the next. The energy above the hull mostly cancels these steps. A frozen 4f shell overstates the lanthanides' contraction. In our r²SCAN tests against measured cells, insulators' volumes were typically 2% too large with Pr or Nd and 1 to 2% too small with Dy to Tm, against 0.5% too large with Y, La or Lu.", "The gap in r²SCAN is typically 20 to 30% too narrow, by our tests."], "structure": {"cell": {"a": 7.718, "c": 18.43}, "sites": [["Li", "9d", 0.5, 0, 0.5], ["Ho", "9e", 0.5, 0, 0], ["Zr", "3a", 0, 0, 0], ["S", "6c", 0, 0, 0.2503], ["S", "18h", 0.1588, 0.8412, 0.08]], "relaxed_in": "r²SCAN", "before_relaxation": {"source": "a calculated one from the Alexandria database", "space_group": "R-3m", "cell": {"a": 7.737, "c": 18.486}, "sites": [["Li", "9d", 0.5, 0, 0.5], ["Ho", "9e", 0.5, 0, 0], ["Zr", "3a", 0, 0, 0], ["S", "6c", 0, 0, 0.25], ["S", "18h", 0.159, 0.841, 0.0803]]}}, "values": {"formation_energy_eV_per_atom": -2.068, "energy_above_hull_meV_per_atom": 0, "band_gap_eV": 1.94, "gap_is_direct": false, "least_direct_gap_eV": 1.96, "density_g_per_cm3": 4.52, "volume_Å3_per_atom": 21.13, "magnetic_order_without_4f_moments": "none", "dimensions_of_bonding": 3, "is_polar": false, "nearest_neighbours_Å": {"Zr–S": 2.58, "Ho–S": 2.7, "Li–S": 2.7}, "neighbours": {"Li": "6 S (4 at 2.70 and 2 at 2.71 Å) [LiS₆ octahedron, angles 86 to 94°]", "Ho": "6 S (2 at 2.70 and 4 at 2.72 Å) [HoS₆ octahedron, angles 84 to 96°]", "Zr": "6 S at 2.58 Å [ZrS₆ octahedron]", "S1": "3 Ho at 2.70 Å and 3 Li at 2.71 Å", "S2": "1 Zr at 2.58 Å, 2 Li at 2.70 Å and 2 Ho at 2.72 Å"}, "shortest_distances_of_other_pairs_Å": {"Li–Ho": 3.79, "Li–Zr": 3.79, "Li–Li": 3.86, "Ho–Ho": 3.86, "Ho–Zr": 3.86}, "lowest_mixture_of_other_formulas": [{"formula": "LiHoS2", "space_group": "R-3m", "share_of_atoms": 0.533, "formation_energy_eV_per_atom": -2.132, "structure_is_from": "the Materials Project"}, {"formula": "LiHoZrS4", "space_group": "Imma", "share_of_atoms": 0.467, "formation_energy_eV_per_atom": -1.993, "structure_is_from": "Alexandria"}], "energy_above_that_mixture_meV_per_atom": 0}, "notes_on_the_results": {"notes": ["Through its 6 S, Li shares edges with 4 Li, 4 Ho and 2 Zr, and corners with 6 Ho. Through its 6 S, Ho shares edges with 4 Li, 4 Ho and 2 Zr, and corners with 6 Li. Through its 6 S, Zr shares edges with 6 Li and 6 Ho.", "The formation energy is relative to bcc Li, hcp Ho (taken without spin, though weak 5d moments would lower that metal by about 20 meV per atom in r²SCAN with 4f frozen), ω-Zr (lower in r²SCAN than its usual form) and orthorhombic S₈.", "No moments survive from a start with parallel spins.", "The band gap is indirect, from a point near k = (0.11, 0.11, 0) to Γ. At their nearest, the two edges' k-points lie 0.18 Å⁻¹ apart. The least direct gap lies at Γ. Here k is in the reciprocal axes of the conventional cell."]}, "run_times": {"relaxation_and_ground_state": ["The learned potential PET-OMat, first guess at the structure, which DFT may not use (15 atoms): 7 s on 4 vCPUs (AMD EPYC).", "Our DFT code, r²SCAN single point, 2 runs (15 atoms): 17 s (5×5×5 k-mesh) and 27 s (3×3×3 k-mesh, spin-polarised) on 4 vCPUs (Intel Xeon).", "Our DFT code, r²SCAN relaxation (15 atoms, 3×3×3 k-mesh, 6 steps): 17 s on 4 vCPUs (Intel Xeon).", "Our DFT code, r²SCAN single point with band energies (15 atoms, 3×3×3 k-mesh, bands at 49 k-points): 12 s on 16 vCPUs (Intel Xeon).", "Our DFT code, r²SCAN single point with band energies (15 atoms, 3×3×3 k-mesh, bands at 15 k-points): 12 s on 4 vCPUs (Intel Xeon).", "Together these used 8.5 vCPU-minutes."]}}